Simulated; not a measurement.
{"formula": "Ca2Cu3ZnAs4", "space_group": "P-4m2", "property": "optical response and colour of a metal", "method": {"name": "r²SCAN", "program": "dft", "known_error": "In our tests on 21 metals, its reflectance near 633 nm missed the measured one by 4 percentage points in the median, but by 19 to 28 in copper, TiN and AuAl₂, and in an earlier test by 38 in VN."}, "notes": ["The spectrum is that of independent particles, without local fields or spin–orbit coupling. The free electrons' damping isn't calculated, but taken as 0.1 eV. The transitions between bands are smeared by 0.1 eV, and their lifetimes, which would smooth peaks and dips, are left out.", "A reflectance is a flat surface's at normal incidence, and the colour is that of its mirror reflection in daylight. They and ε are means over polarisations. The film is free-standing and has that mean ε, and the sunlight is AM1.5G. The sphere is far smaller than the wavelength, and a value for a range is a mean over photon energy.", "r²SCAN puts the filled d bands of Cu too high, so any transitions from them begin too low, in a true metal by some tenths of an eV.", "The lowest plasmon is taken as the first energy at which ε₁ rises through zero with an ε₂ under 2, or under 5 if that zero is sharp. The strongest peak of energy loss can lie far higher. Over 8 eV ε₁ often grazes zero, so the plasmon can be many eV wide, and another zero could have counted. Its energy hasn't been tested against measurement."], "values": {"unscreened_plasma_energy_of_free_electrons_eV": 4.62, "least_unscreened_plasma_energy_over_polarisations_eV": 0.73, "polarisation_of_plasmon_and_onset": "across c", "lowest_plasmon_eV": 15.0, "interband_onset_eV": null, "reflectance_percent": {"450 nm": 44, "550 nm": 43, "633 nm": 38, "650 nm": 37}, "permittivity_at_633_nm": {"ε1": 11, "ε2": 9.2}, "interband_ε2": {"0.5 eV": 7.5, "0.75 eV": 7.9, "1 eV": 8.1, "1.25 eV": 5.6, "1.5 eV": 5.2, "2 eV": 9.3, "3 eV": 16, "5 eV": 8.6}, "colour_CIELAB": {"L*": 71, "a*": -3, "b*": -3, "C*": 4}, "sunlight_absorbed_by_an_opaque_piece_percent": 51, "daylight_through_a_10_nm_film_percent": 30, "width_of_hyperbolic_range_eV": 1.03, "absorption_of_a_small_sphere_in_water_um2_per_um3": {"400 to 700 nm": 12, "700 to 1350 nm": 9.2}, "mean_interband_ε2_from_800_to_2500_nm": 6.9}, "structure": {"cell": {"a": 4.22, "c": 10.185}, "sites": [["Ca", "2g", 0, 0.5, 0.2593], ["Cu", "1a", 0, 0, 0], ["Cu", "2g", 0, 0.5, 0.6268], ["Zn", "1b", 0.5, 0.5, 0], ["As", "1c", 0.5, 0.5, 0.5], ["As", "1d", 0, 0, 0.5], ["As", "2g", 0, 0.5, 0.8595]], "relaxed_in": "r²SCAN", "starting_structure": "a calculated one from the Alexandria database"}, "ground_state": {"method": "r²SCAN", "program": "dft", "energy_above_hull_meV_per_atom": 55, "magnetic_order": "none"}, "notes_on_the_results": {"notes": ["The free electrons' plasma energy is 4.62 eV (5.6 across c and 0.7 along c). The plasmon is given for light polarised across c, where the crystal conducts best. That polarisation's ε₁ first rises through zero at 1.54 eV, but with an ε₂ of 6.3 that is too damped to count as a plasmon. The lowest zero that is sharp, or has little loss, is the plasmon at 15.00 eV.", "Up to 8 eV, the mean ε₂ of the transitions between bands has a local peak of 16 at 2.9 eV. For light polarised across c, the ε₂ of the transitions between bands is already over 1 at 0.3 eV, the lowest energy that is looked at, so no onset is given. A clear window, in which it stays under 1 just above the plasmon, is looked for only where the plasmon lies under 5 eV.", "At 633 nm, by axis, ε is 5.6 + 9.1i across c and 22 + 9.3i along c. Depending on the polarisation, it reflects 34% across c and 44% along c, a contrast of 10 points.", "Between 0.5 and 5 eV, a small sphere of it in water absorbs with its most prominent peak at 1.44 eV, where its cross-section for each volume is 17 μm² per μm³ and ε is −3.1 + 6.0i for the polarisation that absorbs most. By 5 eV that cross-section has risen further, to 59. The sphere's plasmon needs ε₁ near −3.5 and a small ε₂.", "From 0.3 eV, the lowest energy that is looked at, to 1.33 eV the crystal is hyperbolic: ε₁ is negative for one polarisation and positive for another, and in both larger in size than ε₂. The loss matters least at 0.48 eV, where ε is −118 + 37i across c and 19 + 4.1i along c. Its upper end is set by the negative ε₁, and just beyond it ε is −6.5 + 6.7i across c."]}, "run_times": {"this_property": ["r²SCAN single point with independent-particle optics (10 atoms, 300 k-points, 75-point k-mesh for the optics, 140 bands, k·p interpolation between the k-points): 81 s on 4 vCPUs (AMD EPYC)."]}}